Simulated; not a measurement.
{"formula": "SrMgRh", "space_group": "Pnma", "property": "Bader charges", "method": {"name": "r²SCAN, with Bader's analysis of the density", "program": "our DFT code", "known_error": "In our tests on over 100 crystals, our DFT code's and VASP's mean charges of an element differed by 0.01 e in the median, and by about 0.3 e at most, in perchlorates, where our DFT code's match a calculation with all the electrons."}, "notes": ["A Bader charge is not an oxidation state: in a salt it's usually smaller, and in an alloy it also counts how the atoms share the space.", "Our own script averages the atoms' charges, and gives any maximum of the density on a bond between two like atoms of a non-metal or metalloid to those atoms.", "Electrons between the atoms, as in an electride, count as an atom's unless the density has a maximum there."], "structure": {"cell": {"a": 7.497, "b": 4.332, "c": 8.622}, "sites": [["Sr", "4c", 0.0258, 0.25, 0.1754], ["Mg", "4c", 0.1347, 0.25, 0.556], ["Rh", "4c", 0.2814, 0.25, 0.8756]], "relaxed_in": "r²SCAN", "starting_structure": "a calculated one from the Alexandria database"}, "values": {"mean_charges_e": {"Sr": 1.23, "Mg": 1.33, "Rh": -2.55}, "mean_basin_volumes_Å3": {"Sr": 19.8, "Mg": 8.9, "Rh": 41.3}}, "ground_state": {"method": "r²SCAN", "program": "our DFT code", "energy_above_hull_meV_per_atom": 33, "magnetic_order": "none"}, "run_times": {"this_property": ["Our DFT code, r²SCAN single point with Bader charges (12 atoms, 320 k-points): 16 s on 16 vCPUs (AMD EPYC)."]}}